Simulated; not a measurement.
{"formula": "LaCrN2", "space_group": "Cmce", "property": "Bader charges", "method": {"name": "r²SCAN, with Bader's analysis of the density", "program": "our DFT code", "known_error": "In our tests on over 100 crystals, our DFT code's and VASP's mean charges of an element differed by 0.01 e in the median, and by about 0.3 e at most, in perchlorates, where our DFT code's match a calculation with all the electrons."}, "notes": ["A Bader charge is not an oxidation state: in a salt it's usually smaller, and in an alloy it also counts how the atoms share the space.", "Our own script averages the atoms' charges, and gives any maximum of the density on a bond between two like atoms of a non-metal or metalloid to those atoms.", "Electrons between the atoms, as in an electride, count as an atom's unless the density has a maximum there.", "The remaining notes are on the crystal's structure and ground state.", "r²SCAN can give a metal moments that are too large, or that the real one lacks, and can choose the wrong order."], "values": {"mean_charges_e": {"La": 1.79, "Cr": 1.37, "N": -1.58}, "mean_basin_volumes_Å3": {"La": 19.3, "Cr": 10.2, "N": 13.3}}, "structure": {"cell": {"a": 5.362, "b": 11.613, "c": 7.203}, "sites": [["La", "8f", 0, 0.1727, 0.0812], ["Cr", "8f", 0, 0.0627, 0.6495], ["N", "8e", 0.25, 0.3415, 0.25], ["N", "8f", 0, 0.1026, 0.3984]], "relaxed_in": "r²SCAN", "starting_structure": "a calculated one from the Alexandria database"}, "ground_state": {"method": "r²SCAN", "program": "our DFT code", "energy_above_hull_meV_per_atom": 99, "magnetic_order": "antiferromagnetic"}, "run_times": {"this_property": ["Our DFT code, r²SCAN single point with Bader charges (32 atoms, 210 k-points, spin-polarised): 36 s on 16 vCPUs (AMD EPYC)."]}}